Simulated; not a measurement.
{"material": "amorphous SiO₂/largely crystalline HfO₂ with an oxide layer of 75% Tc and 25% Ba", "family": "dipole layers between amorphous silica and largely crystalline hafnia", "design": {"dopant": "Tc", "codopant": "Ba", "share": 25}, "added_cations_1e14_per_cm2": {"Ba": 1.81, "Tc": 5.44}, "method": "Learned potentials made this structure. NEP89 quenched the two films, and PET-MAD relaxed them, and then, with every mass set to 25 u, melted the middle of the stack at 5000 K, held it at 3200 K for 4.5 ps, cooled it to 1400 K in 9 ps and then to 100 K, and relaxed it. r²SCAN at 500 eV (PAW, Γ point, dipole correction) then relaxed it for up to 12 steps, towards 0.12 eV/Å. Atoms tagged 0 stayed where the potentials put them, and those tagged 2 moved as one body. The undoped stacks' and crystalline oxides' values were calculated beforehand in the DFT code, with the same PAW files. A threshold shift is the vacuum step of a blank, which is the same stack with a layer of HfO₂, less this stack's. In trials with Tc alone, no chain of bonds joined the silica to the hafnia in 8 of 11 cells. The shift of such a cell is that of two separate faces with the oxide between them, and not of a bonded gate stack.", "check_against_measurements": "This method missed its check: for six elements, differences between mean shifts were 0.32 V off, where 0.25 was allowed and predicting no change gives 0.44. That supports a large change's direction, and not its size. The other quantities are unchecked. No measured shift was compared for Ba. No measured shift was compared for Tc.", "limits": "There is no silicon channel, gate metal or fixed charge, and the layer was put at the interface by hand. The potentials have no explicit long-range electrostatics. PET-MAD's energies favour large dipoles more than r²SCAN's do, so it probably exaggerates differences between layers. The slab's free faces can set its gap. The melt's height is fixed by an assumed volume for each oxide, which the added thickness mostly repeats.", "note": "This is one small glass. Its step scatters from glass to glass by 0.6 to 1.2 V, depending on the layer, so only the mean of many is a prediction. A state's shares are as the DFT code divides it among the atoms, and another division would give other shares.", "zero_of_the_shifts": "The blank only adds HfO₂ to HfO₂, which should shift nothing, yet its vacuum step lies 0.26 ± 0.05 V from that of the stack with no layer, for an unknown cause. So the zero of these shifts is unsure by about that much, and those from the blank were mostly more negative than the measured ones.", "r2SCAN": {"vacuum_step_hafnia_less_silica_eV": 0.42, "slab_gap_eV": 0.806, "highest_filled_state_shares": {"Si": 0.0, "O": 0.95, "Hf": 0.05, "Tc": 0.0, "Ba": 0.0}, "lowest_empty_state_shares": {"Si": 0.01, "O": 0.5, "Hf": 0.0, "Tc": 0.49, "Ba": 0.0}, "threshold_shift_V": -1.948, "largest_force_left_eV_per_angstrom": 0.43, "dopants": {"Ba": {"effective_coordination_number": 6.72, "oxygen_bond_angstrom": 2.777, "share_of_its_oxygens_on_Si": 0.25, "share_of_its_oxygens_on_Hf": 0.08}, "Tc": {"effective_coordination_number": 3.92, "oxygen_bond_angstrom": 1.715, "share_of_its_oxygens_on_Si": 0.08, "share_of_its_oxygens_on_Hf": 0.29}}, "Si_O_Si_bridges": 46, "oxygens_on_one_Si": 4, "O_O_bonds": 0}, "structure_from_the_learned_potentials": {"cell_angstrom": [10.5, 10.5, 32.0], "elements": "Si O O O O O O O O O Si O Si O O Si Si Si O O O O Si O O O O O Si O O Si O O O Si Si O O O O O O O O Si O Si O O Si Si Si O Si Si Si Si O O Si O O Si O O O Si O O Si O O O Hf Hf Hf O O Hf Hf O O O O Hf O O O Hf O O Hf O O O Hf O O Hf Hf Hf O Hf O O O O Hf O Hf O O O Hf Hf O O O O Hf O Hf O Hf O O O O Hf O O O O O O O Hf O O O O Hf Hf O O O O Tc O Tc Tc O O O O O O Tc O Tc O O O Ba Ba O O O O O Tc O O O", "tags": "1011111110001011000010010010010011111100010010001011111110001100110001112112111111112222111212121212212112212222211121222121221212221121112112221111111111111111111111111111111", "positions_angstrom": [[6.718, 4.25, 11.538], [1.604, 3.578, 8.684], [9.06, 1.627, 9.6], [10.256, 3.601, 10.7], [7.59, 5.512, 12.064], [8.133, 9.709, 9.915], [8.52, 6.27, 17.988], [5.987, 4.638, 10.141], [5.566, 9.27, 10.531], [5.848, 6.997, 9.046], [1.526, 3.075, 7.15], [8.261, 9.441, 5.419], [9.2, 2.41, 10.986], [1.726, 1.472, 7.085], [9.825, 6.92, 12.006], [0.451, 8.061, 11.802], [8.939, 3.014, 6.065], [4.393, 4.19, 7.092], [9.164, 0.213, 7.542], [5.529, 4.785, 6.034], [1.389, 0.483, 10.018], [5.599, 0.946, 6.248], [9.341, 0.075, 5.925], [6.165, 0.612, 17.033], [7.541, 5.536, 7.604], [2.897, 3.779, 6.487], [3.892, 0.74, 10.695], [0.413, 10.182, 5.663], [8.28, 0.438, 8.863], [1.904, 7.432, 12.178], [4.138, 5.215, 8.325], [7.196, 8.347, 6.051], [1.68, 5.306, 10.705], [7.48, 8.105, 11.885], [2.269, 2.792, 11.037], [0.237, 0.447, 13.01], [1.533, 9.439, 9.5], [5.535, 3.886, 12.545], [1.435, 9.415, 7.903], [3.192, 10.084, 6.015], [8.231, 4.339, 5.362], [9.745, 1.386, 12.112], [5.116, 2.912, 7.788], [6.744, 0.899, 8.578], [8.37, 6.726, 9.812], [7.1, 5.345, 6.044], [7.702, 2.66, 7.089], [7.386, 6.855, 8.547], [3.004, 8.918, 9.956], [7.171, 6.848, 5.364], [1.297, 3.82, 10.246], [4.952, 5.775, 9.596], [2.384, 1.197, 11.108], [7.752, 3.013, 11.399], [4.281, 9.902, 9.828], [8.331, 6.787, 11.435], [7.055, 9.413, 11.071], [1.708, 10.411, 6.646], [7.702, 8.119, 7.581], [9.097, 1.572, 5.274], [4.236, 4.145, 13.486], [3.244, 5.298, 12.926], [4.488, 10.1, 8.244], [6.295, 1.896, 7.386], [0.457, 8.494, 10.225], [0.628, 0.854, 17.34], [5.653, 8.899, 6.069], [4.717, 10.113, 6.634], [10.487, 3.394, 6.576], [0.071, 0.833, 14.537], [2.708, 6.118, 11.654], [4.021, 6.393, 10.745], [4.756, 5.958, 26.726], [1.227, 5.902, 23.037], [5.205, 5.932, 21.351], [6.194, 9.461, 25.2], [10.438, 2.45, 21.414], [3.739, 5.965, 22.831], [9.287, 4.176, 21.1], [7.9, 0.671, 22.574], [2.602, 7.694, 22.566], [3.771, 2.484, 22.859], [4.041, 0.724, 21.076], [6.448, 5.984, 23.019], [2.314, 5.96, 26.675], [0.944, 2.46, 25.194], [10.006, 9.46, 26.726], [5.08, 0.711, 24.908], [7.464, 8.625, 18.534], [5.244, 2.481, 21.416], [6.489, 9.444, 23.097], [10.328, 7.71, 24.912], [5.192, 9.478, 21.446], [5.081, 7.709, 24.913], [1.305, 0.758, 21.074], [10.33, 4.211, 24.91], [0.115, 9.615, 21.285], [2.314, 2.46, 26.668], [1.7, 8.879, 16.734], [8.86, 4.208, 26.303], [6.197, 2.46, 25.204], [7.889, 4.189, 22.599], [10.006, 5.959, 26.726], [7.845, 7.666, 22.634], [3.726, 9.447, 22.865], [5.08, 4.208, 24.912], [2.356, 0.707, 24.712], [9.452, 9.321, 16.681], [0.945, 5.96, 25.2], [2.314, 9.463, 26.673], [3.608, 4.207, 26.3], [7.565, 2.462, 26.682], [7.608, 4.205, 24.719], [8.944, 7.172, 20.531], [2.658, 4.209, 22.582], [0.026, 5.831, 21.347], [7.608, 0.715, 24.719], [1.222, 2.449, 23.051], [7.607, 7.709, 24.718], [4.755, 9.459, 26.724], [3.608, 0.708, 26.298], [6.516, 0.706, 21.19], [6.194, 5.958, 25.202], [6.524, 4.179, 21.158], [3.609, 7.708, 26.301], [7.564, 9.463, 26.673], [8.994, 2.427, 22.872], [2.358, 4.211, 24.714], [1.044, 7.694, 21.203], [8.859, 7.709, 26.302], [10.008, 2.458, 26.723], [10.328, 0.709, 24.908], [3.473, 0.593, 17.8], [7.539, 9.92, 14.794], [4.755, 2.457, 26.726], [6.482, 2.458, 23.074], [9.035, 6.012, 22.796], [2.653, 0.738, 22.596], [7.565, 5.961, 26.675], [1.223, 9.526, 23.024], [6.214, 6.18, 19.338], [2.357, 7.709, 24.718], [0.945, 9.46, 25.198], [8.86, 0.709, 26.302], [6.57, 7.851, 21.11], [4.04, 7.702, 21.051], [6.788, 1.977, 14.366], [9.029, 9.295, 22.55], [0.629, 4.023, 18.345], [0.198, 9.233, 19.179], [5.078, 0.68, 18.354], [6.523, 0.375, 13.856], [0.346, 5.573, 19.081], [10.442, 3.962, 16.772], [4.966, 4.904, 14.825], [4.637, 5.313, 17.582], [5.311, 9.73, 19.25], [7.021, 0.187, 12.121], [5.284, 4.248, 16.475], [0.035, 9.356, 12.683], [0.397, 9.654, 17.495], [5.398, 2.165, 19.195], [10.369, 2.698, 19.187], [1.291, 4.162, 21.095], [8.81, 1.756, 16.255], [2.619, 1.09, 15.27], [9.308, 0.738, 21.029], [4.435, 2.787, 16.577], [4.915, 10.394, 14.088], [6.944, 3.953, 16.775], [4.065, 4.233, 21.027], [7.692, 7.099, 19.192], [1.832, 0.71, 12.566], [2.275, 3.733, 18.184], [3.512, 2.839, 13.911]]}, "structure_after_r2SCAN": {"cell_angstrom": [10.5, 10.5, 32.0], "elements": "Si O O O O O O O O O Si O Si O O Si Si Si O O O O Si O O O O O Si O O Si O O O Si Si O O O O O O O O Si O Si O O Si Si Si O Si Si Si Si O O Si O O Si O O O Si O O Si O O O Hf Hf Hf O O Hf Hf O O O O Hf O O O Hf O O Hf O O O Hf O O Hf Hf Hf O Hf O O O O Hf O Hf O O O Hf Hf O O O O Hf O Hf O Hf O O O O Hf O O O O O O O Hf O O O O Hf Hf O O O O Tc O Tc Tc O O O O O O Tc O Tc O O O Ba Ba O O O O O Tc O O O", "tags": "1011111110001011000010010010010011111100010010001011111110001100110001112112111111112222111212121212212112212222211121222121221212221121112112221111111111111111111111111111111", "positions_angstrom": [[6.757, 4.198, 11.536], [1.604, 3.578, 8.684], [9.088, 1.58, 9.642], [10.304, 3.541, 10.726], [7.629, 5.469, 12.042], [8.135, 9.704, 9.913], [9.008, 4.797, 18.483], [6.015, 4.609, 10.136], [5.604, 9.262, 10.544], [5.848, 6.997, 9.046], [1.526, 3.075, 7.15], [8.261, 9.441, 5.419], [9.256, 2.349, 11.04], [1.726, 1.472, 7.085], [9.86, 6.883, 11.99], [0.509, 8.008, 11.809], [8.939, 3.014, 6.065], [4.393, 4.19, 7.092], [9.164, 0.213, 7.542], [5.529, 4.785, 6.034], [1.432, 0.436, 10.045], [5.599, 0.946, 6.248], [9.341, 0.075, 5.925], [7.084, -0.11, 17.439], [7.541, 5.536, 7.604], [2.897, 3.779, 6.487], [3.938, 0.714, 10.693], [0.413, 10.182, 5.663], [8.28, 0.438, 8.863], [1.949, 7.359, 12.212], [4.138, 5.215, 8.325], [7.196, 8.347, 6.051], [1.728, 5.251, 10.737], [7.511, 8.062, 11.873], [2.321, 2.746, 11.02], [0.35, 0.392, 13.064], [1.571, 9.404, 9.503], [5.592, 3.81, 12.551], [1.435, 9.415, 7.903], [3.192, 10.084, 6.015], [8.231, 4.339, 5.362], [9.832, 1.35, 12.182], [5.116, 2.912, 7.788], [6.744, 0.899, 8.578], [8.386, 6.71, 9.796], [7.1, 5.345, 6.044], [7.702, 2.66, 7.089], [7.386, 6.855, 8.547], [3.049, 8.884, 9.942], [7.171, 6.848, 5.364], [1.334, 3.774, 10.262], [4.975, 5.751, 9.603], [2.435, 1.155, 11.13], [7.802, 2.968, 11.411], [4.319, 9.88, 9.831], [8.365, 6.751, 11.424], [7.09, 9.391, 11.096], [1.708, 10.411, 6.646], [7.702, 8.119, 7.581], [9.097, 1.572, 5.274], [4.301, 4.036, 13.52], [3.306, 5.198, 12.955], [4.488, 10.1, 8.244], [6.295, 1.896, 7.386], [0.523, 8.426, 10.225], [1.274, -0.132, 17.534], [5.653, 8.899, 6.069], [4.717, 10.113, 6.634], [10.487, 3.394, 6.576], [0.232, 0.677, 14.615], [2.76, 6.042, 11.7], [4.056, 6.344, 10.774], [5.28, 4.848, 27.026], [1.735, 4.8, 23.317], [5.681, 4.813, 21.675], [6.718, 8.352, 25.5], [10.942, 1.349, 21.727], [4.236, 4.868, 23.141], [9.794, 3.084, 21.396], [8.387, -0.428, 22.851], [3.102, 6.602, 22.858], [4.283, 1.375, 23.175], [4.545, -0.396, 21.406], [6.959, 4.892, 23.308], [2.838, 4.85, 26.975], [1.468, 1.351, 25.494], [10.53, 8.35, 27.026], [5.604, -0.399, 25.208], [7.918, 7.249, 18.68], [5.734, 1.362, 21.731], [6.987, 8.331, 23.346], [10.852, 6.601, 25.212], [5.686, 8.374, 21.694], [5.605, 6.599, 25.213], [1.812, -0.344, 21.379], [10.854, 3.101, 25.21], [0.614, 8.524, 21.579], [2.838, 1.351, 26.968], [1.628, 7.683, 16.857], [9.384, 3.099, 26.603], [6.721, 1.35, 25.505], [8.399, 3.083, 22.904], [10.53, 4.85, 27.026], [8.336, 6.562, 22.916], [4.251, 8.326, 23.152], [5.604, 3.099, 25.212], [2.88, -0.402, 25.013], [9.613, 8.834, 17.033], [1.469, 4.851, 25.5], [2.838, 8.354, 26.973], [4.132, 3.098, 26.601], [8.089, 1.353, 26.982], [8.132, 3.096, 25.019], [9.414, 6.042, 20.825], [3.158, 3.098, 22.886], [0.522, 4.748, 21.66], [8.132, -0.394, 25.019], [1.736, 1.36, 23.341], [8.131, 6.6, 25.018], [5.279, 8.349, 27.024], [4.132, -0.402, 26.598], [7.028, -0.393, 21.424], [6.718, 4.849, 25.502], [7.023, 3.049, 21.479], [4.133, 6.599, 26.602], [8.088, 8.354, 26.973], [9.506, 1.328, 23.171], [2.882, 3.102, 25.014], [1.53, 6.617, 21.474], [9.383, 6.6, 26.602], [10.532, 1.349, 27.023], [10.852, -0.4, 25.208], [4.326, -0.299, 17.461], [7.785, 9.445, 14.734], [5.279, 1.348, 27.027], [6.999, 1.315, 23.363], [9.545, 4.919, 23.104], [3.162, -0.378, 22.907], [8.089, 4.851, 26.975], [1.735, 8.42, 23.311], [6.618, 4.945, 19.654], [2.881, 6.6, 25.018], [1.469, 8.35, 25.498], [9.384, -0.4, 26.603], [7.071, 6.718, 21.335], [4.531, 6.594, 21.336], [7.353, 1.629, 14.646], [9.531, 8.185, 22.816], [1.456, 2.964, 18.818], [0.559, 8.312, 19.401], [5.704, -0.268, 18.449], [6.842, 0.133, 14.033], [1.058, 4.548, 19.4], [11.528, 2.887, 17.133], [5.051, 4.742, 14.87], [4.98, 5.018, 17.641], [5.75, 8.782, 19.37], [7.086, 0.107, 12.223], [5.59, 4.032, 16.441], [0.109, 9.315, 12.669], [0.664, 8.762, 17.717], [5.678, 1.119, 19.46], [10.975, 1.665, 19.467], [1.798, 3.063, 21.361], [9.343, 1.233, 16.728], [2.803, 1.045, 15.518], [9.809, -0.34, 21.324], [4.947, 2.466, 16.573], [5.216, 10.351, 14.402], [7.277, 3.923, 16.514], [4.555, 3.119, 21.349], [8.133, 5.812, 19.515], [1.922, 0.664, 12.59], [3.106, 2.644, 18.839], [3.605, 2.713, 13.942]]}, "run_times": ["melt and quench of 2 cells with the learned potential PET-MAD, 64 runs (175 atoms): 2,248 to 10,662 s each on 4 vCPUs (AMD EPYC, Intel Xeon).", "r²SCAN relaxation, 127 runs (175 atoms): 218 to 2,602 s each on 16 vCPUs (AMD EPYC, Intel Xeon).", "HSE06 single point, 2 runs (175 atoms): 895 to 1,028 s each on 16 vCPUs (AMD EPYC)."]}